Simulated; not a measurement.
{"formula": "NiPdIO6", "space_group": "P4_2nm", "property": "relaxed structure and formation energy", "method": {"name": "r²SCAN", "program": "dft", "known_error": "On oxides and halides in our tests, it missed measured formation enthalpies by 0.07 eV per atom and volumes by 1% on average. Its competing phases and elements may have used any of our builds. Put on one zero, their energies agreed within 0.13 meV per atom in nine of ten, but about one magnetic run in fifty ended in another state."}, "notes": ["A learned potential took the relaxation's first steps, and DFT finished it. No distortion of lower symmetry was looked for, except any that an order of spins or orbitals brings, so the crystal may be unstable against one.", "The values with spin–orbit coupling rest on a further run, with no atom moved and the spins started along c. All the others leave it out.", "The hull is built from a list of measured and predicted phases of these elements, in the same method. Most of those were relaxed by a learned potential and then loosely by DFT, which in a few left the potential's cell as it was.", "In our tests the cohesive energies of 22 transition metals missed by 0.4 eV per atom on average, and a compound carries its elements' errors in proportion.", "The states at the Fermi level are averaged over about 0.1 eV.", "A label such as O1 counts that element's sites, in the structure's order.", "Our list of phases has no other structure of this formula, so none was compared.", "Without a U, r²SCAN can turn an insulating oxide or halide with moments into a metal.", "r²SCAN can give a metal moments that are too large, or that the real one lacks, and can choose the wrong order."], "values": {"formation_energy_eV_per_atom": -0.511, "energy_above_hull_meV_per_atom": 51, "cohesive_energy_eV_per_atom": 3.52, "band_gap_eV": 0.0, "states_at_fermi_level_per_eV_per_atom": 0.24, "unenhanced_sommerfeld_coefficient_mJ_per_K2_per_mol_of_atoms": 0.58, "density_g_per_cm3": 6.5, "volume_Å3_per_atom": 11.01, "magnetic_order": "ferromagnetic", "kind_of_order_is_decided_in_this_method": true, "net_moment_μB_per_formula_unit": 1.35, "formation_energy_with_spin_orbit_eV_per_atom": -0.504, "band_gap_with_spin_orbit_eV": 0.0, "states_at_fermi_level_with_spin_orbit_per_eV_per_atom": 0.25, "dimensions_of_bonding": 3, "is_polar": true, "nearest_neighbours_Å": {"I–O": 1.95, "Ni–O": 2.01, "Pd–O": 2.03}, "neighbours": {"Ni": "6 O at 2.01 Å [NiO₆ octahedron, angles 77 to 101°]", "Pd": "6 O (2 at 2.03 and 4 at 2.04 Å) [PdO₆ octahedron, angles 77 to 101°]", "I": "6 O (2 at 1.95 and 4 at 1.96 Å) [IO₆ octahedron, angles 79 to 100°]", "O1": "1 I at 1.96 Å, 1 Ni at 2.01 Å and 1 Pd at 2.04 Å", "O2": "1 I at 1.95 Å, 1 Ni at 2.01 Å and 1 Pd at 2.03 Å", "O3": "1 I at 1.96 Å, 1 Ni at 2.01 Å and 1 Pd at 2.04 Å"}, "shortest_distances_of_other_pairs_Å": {"Ni–Pd": 3.08}, "lowest_mixture_of_other_formulas": [{"formula": "Ni(IO3)2", "space_group": "P2_1", "share_of_atoms": 0.5, "formation_energy_eV_per_atom": -0.526, "structure_is_from": "the Materials Project"}, {"formula": "NiPd3O6", "space_group": "Pbam", "share_of_atoms": 0.347, "formation_energy_eV_per_atom": -0.668, "structure_is_from": "our own calculations"}, {"formula": "O2", "space_group": "C2/m", "share_of_atoms": 0.083, "formation_energy_eV_per_atom": -0.028, "structure_is_from": "the Materials Project"}, {"formula": "Ni3PdO6", "space_group": "R3", "share_of_atoms": 0.069, "formation_energy_eV_per_atom": -0.937, "structure_is_from": "Alexandria"}], "energy_above_that_mixture_meV_per_atom": 51}, "structure": {"cell": {"a": 4.63, "c": 9.245}, "sites": [["Ni", "2a", 0, 0, 0], ["Pd", "2a", 0, 0, 0.3334], ["I", "2a", 0, 0, 0.6678], ["O", "4c", 0.1938, 0.1938, 0.5057], ["O", "4c", 0.1899, 0.1899, 0.8297], ["O", "4c", 0.2003, 0.2003, 0.1646]], "relaxed_in": "r²SCAN", "before_relaxation": {"source": "a calculated one from the Alexandria database", "space_group": "P4_2nm", "cell": {"a": 4.716, "c": 9.336}, "sites": [["Ni", "2a", 0, 0, 0], ["Pd", "2a", 0, 0, 0.3333], ["I", "2a", 0, 0, 0.6685], ["O", "4c", 0.1897, 0.1897, 0.5046], ["O", "4c", 0.1909, 0.1909, 0.8274], ["O", "4c", 0.1997, 0.1997, 0.1651]]}}, "notes_on_the_results": {"notes": ["Through its 6 O, Ni shares edges with 1 Pd and 1 I, and corners with 4 Pd and 4 I. Through its 6 O, Pd shares edges with 1 Ni and 1 I, and corners with 4 Ni and 4 I. Through its 6 O, I shares edges with 1 Ni and 1 Pd, and corners with 4 Ni and 4 Pd.", "The formation energy is relative to ferromagnetic fcc Ni, fcc Pd (ferromagnetic in r²SCAN, unlike the real metal; the moments lower that metal by about 10 meV per Pd atom), solid I₂ and O₂ molecules.", "Its electrons could fill whole bands, but these overlap the next by at least 0.71 eV."]}, "run_times": {"relaxation_and_ground_state": ["The learned potential PET-OMat, first guess at the structure, which DFT may not use (18 atoms): 7 s on 4 vCPUs (Intel Xeon).", "r²SCAN single point, 8 runs (18 atoms): from 13 s (100 k-points, light settings) to 36 s (128 k-points, spin-polarised, light settings) on 4 vCPUs (Intel Xeon), summing to 3.8 min.", "r²SCAN single point, 14 runs (spin-polarised): from 19 s (36 atoms, 75 k-points, light settings) to 3.0 min (36 atoms, 256 k-points) on 16 vCPUs (Intel Xeon), summing to 12 min.", "r²SCAN relaxation, 4 runs (spin-polarised): from 38 s (18 atoms, 192 k-points, 10 steps) to 5.2 min (36 atoms, 120 k-points, 14 steps) on 16 vCPUs (Intel Xeon), summing to 8.8 min.", "r²SCAN single point with band energies, 3 runs (18 atoms, 512 k-points, spin-polarised): from 56 s (bands at 13 k-points) to 2.0 min (bands at 121 k-points) on 16 vCPUs (Intel Xeon), summing to 4.9 min.", "r²SCAN single point with density of states (18 atoms, 128 k-points, 1,024-point k-mesh for the density of states, spin-polarised): 44 s on 16 vCPUs (Intel Xeon).", "r²SCAN+SOC single point with density of states (18 atoms, 128 k-points, 1,024-point k-mesh for the density of states): 2.3 min on 16 vCPUs (Intel Xeon).", "Together these used 8.0 vCPU-hours."]}}